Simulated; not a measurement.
{"series": "Permittivity and gap: anatase TiO₂ with n times 1 Mg for Ti and 1 O vacancy, in the lowest arrangement found, stress-free", "what_changes": "the share", "about": "These values are gathered from the members' own records, and the series may have further members that aren't given here. A pair of members is compared in the methods that have both. The methods disagree on it if two put it in opposite orders, each by more than any stated margin, and it's otherwise too close to tell if one is within that margin. Signs are counted likewise. A percentage is null where the mean size is within the margin. Agreement between methods doesn't show that they're right.", "quantities": [{"quantity": "1000 over the mean static permittivity", "methods_and_checks": [{"for": ["n = 0"], "about": "DFT in VASP at 0 K, in small ordered cells, from structures that the learned potential PET-MAD proposed. Each functional has its own relaxations. A ferroelectric cell's permittivity is that of one frozen domain. So a dopant or strain that makes it more polar can lower it here, and yet raise it at room temperature, by bringing the Curie point nearer. No such permittivity has a check against measurements. Of the checks against measurements that bear on such cells, r²SCAN+rVV10 passed 1 and missed 2, as the members' records say."}, {"for": ["n = 1 in 16 formula units, Ti₁₅MgO₃₁", "n = 1 in 12 formula units, Ti₁₁MgO₂₃", "n = 1 in 8 formula units, Ti₇MgO₁₅", "n = 2 in 8 formula units, Ti₆Mg₂O₁₄"], "about": "DFT in VASP at 0 K, in small ordered cells, from structures that the learned potential PET-MAD proposed. Each functional has its own relaxations. A ferroelectric cell's permittivity is that of one frozen domain. So a dopant or strain that makes it more polar can lower it here, and yet raise it at room temperature, by bringing the Curie point nearer. No such permittivity has a check against measurements. Of the checks against measurements that bear on such cells, r²SCAN+rVV10 passed 1 and missed 3, as the members' records say. It missed the check of changes with doping and alloying. A doped cell is one arrangement in one shape of cell, either of which can decide the sign of a change."}], "members": [{"member": "n = 0", "r²SCAN+rVV10": 21.0, "PBEsol": 19.3, "LDA": 22.4}, {"member": "n = 1 in 16 formula units, Ti₁₅MgO₃₁", "note": "By formal charges, its ions' shifts give a polarisation in µC/cm² of 1.4 in r²SCAN+rVV10, 1.6 in PBEsol and 1.4 in the LDA. Its own record lists a doubt.", "r²SCAN+rVV10": 23.1, "PBEsol": 20.3, "LDA": 25.5}, {"member": "n = 1 in 12 formula units, Ti₁₁MgO₂₃", "note": "Its own record lists a doubt.", "r²SCAN+rVV10": 28.4, "PBEsol": 26.2, "LDA": 30.7}, {"member": "n = 1 in 8 formula units, Ti₇MgO₁₅", "note": "Its own record lists a doubt.", "r²SCAN+rVV10": 24.4, "PBEsol": 26.7, "LDA": 22.9}, {"member": "n = 2 in 8 formula units, Ti₆Mg₂O₁₄", "note": "By formal charges, its ions' shifts give a polarisation in µC/cm² of 11.5 in r²SCAN+rVV10, 11.6 in PBEsol and 11.4 in the LDA. Its own record lists a doubt.", "r²SCAN+rVV10": 53.0, "PBEsol": 51.0, "LDA": 54.3}], "agreement": {"margin": 0.6, "all methods": {"on_each_member's_sign": {"agree": 5, "disagree": 0}, "on_each_pair's_order": {"agree": 7, "disagree": 1, "too_close_to_tell": 2}}, "PBEsol against r²SCAN+rVV10": {"on_each_member's_sign": {"agree": 5, "disagree": 0}, "on_each_pair's_order": {"agree": 9, "disagree": 0, "too_close_to_tell": 1}, "mean_difference": -1.28, "mean_absolute_difference_as_percent_of_the_mean_size": 7.3, "mean_absolute_difference_in_changes_between_members_as_percent_of_their_mean_size": 15.4}, "LDA against r²SCAN+rVV10": {"on_each_member's_sign": {"agree": 5, "disagree": 0}, "on_each_pair's_order": {"agree": 8, "disagree": 1, "too_close_to_tell": 1}, "mean_difference": 1.18, "mean_absolute_difference_as_percent_of_the_mean_size": 5.9, "mean_absolute_difference_in_changes_between_members_as_percent_of_their_mean_size": 12.7}}}, {"quantity": "the permittivity between fields of ±1 MV/cm along the most polarisable axis", "methods_and_checks": [{"for": ["n = 0"], "about": "DFT in VASP at 0 K, in small ordered cells, from structures that the learned potential PET-MAD proposed. Each functional has its own relaxations. Of the checks against measurements that bear on such cells, r²SCAN+rVV10 passed none and missed 1, as the members' records say."}, {"for": ["n = 1 in 16 formula units, Ti₁₅MgO₃₁", "n = 1 in 12 formula units, Ti₁₁MgO₂₃", "n = 1 in 8 formula units, Ti₇MgO₁₅", "n = 2 in 8 formula units, Ti₆Mg₂O₁₄"], "about": "DFT in VASP at 0 K, in small ordered cells, from structures that the learned potential PET-MAD proposed. Each functional has its own relaxations. Of the checks against measurements that bear on such cells, r²SCAN+rVV10 passed none and missed 1, as the members' records say. A doped cell is one arrangement in one shape of cell, either of which can decide the sign of a change."}], "members": [{"member": "n = 0", "r²SCAN+rVV10": 57.3, "PBEsol": 62.6, "LDA": 53.1}, {"member": "n = 1 in 16 formula units, Ti₁₅MgO₃₁", "note": "Its own record lists a doubt.", "r²SCAN+rVV10": 53.3, "PBEsol": 61.2, "LDA": 47.5}, {"member": "n = 1 in 12 formula units, Ti₁₁MgO₂₃", "note": "Its own record lists a doubt.", "r²SCAN+rVV10": 41.8, "PBEsol": 45.2, "LDA": 38.6}, {"member": "n = 1 in 8 formula units, Ti₇MgO₁₅", "note": "The field switches it in r²SCAN+rVV10 and PBEsol. Its own record lists a doubt.", "r²SCAN+rVV10": 81.6, "PBEsol": 102.0, "LDA": 61.7}, {"member": "n = 2 in 8 formula units, Ti₆Mg₂O₁₄", "note": "Its own record lists a doubt.", "r²SCAN+rVV10": 22.4, "PBEsol": 23.3, "LDA": 21.8}], "agreement": {"margin": 1.9, "all methods": {"on_each_member's_sign": {"agree": 5, "disagree": 0}, "on_each_pair's_order": {"agree": 9, "disagree": 0, "too_close_to_tell": 1}}, "PBEsol against r²SCAN+rVV10": {"on_each_member's_sign": {"agree": 5, "disagree": 0}, "on_each_pair's_order": {"agree": 9, "disagree": 0, "too_close_to_tell": 1}, "mean_difference": 7.58, "mean_absolute_difference_as_percent_of_the_mean_size": 14.8, "mean_absolute_difference_in_changes_between_members_as_percent_of_their_mean_size": 32.5}, "LDA against r²SCAN+rVV10": {"on_each_member's_sign": {"agree": 5, "disagree": 0}, "on_each_pair's_order": {"agree": 10, "disagree": 0}, "mean_difference": -6.74, "mean_absolute_difference_as_percent_of_the_mean_size": 13.1, "mean_absolute_difference_in_changes_between_members_as_percent_of_their_mean_size": 30.8}}}, {"quantity": "the gap, in eV", "methods_and_checks": [{"for": ["n = 0"], "about": "DFT in VASP at 0 K, in small ordered cells, from structures that the learned potential PET-MAD proposed. Each functional has its own relaxations, but for the hybrids and any G₀W₀, which are on the r²SCAN+rVV10 structures. Of the checks against measurements that bear on such cells, HSE06 passed 1 and missed none, as the members' records say."}, {"for": ["n = 1 in 16 formula units, Ti₁₅MgO₃₁", "n = 1 in 12 formula units, Ti₁₁MgO₂₃", "n = 1 in 8 formula units, Ti₇MgO₁₅", "n = 2 in 8 formula units, Ti₆Mg₂O₁₄"], "about": "DFT in VASP at 0 K, in small ordered cells, from structures that the learned potential PET-MAD proposed. Each functional has its own relaxations, but for the hybrids and any G₀W₀, which are on the r²SCAN+rVV10 structures. Of the checks against measurements that bear on such cells, HSE06 passed 1 and missed none, as the members' records say. A doped cell is one arrangement in one shape of cell, either of which can decide the sign of a change."}], "members": [{"member": "n = 0", "r²SCAN+rVV10": 2.55, "PBEsol": 2.14, "LDA": 2.11, "HSE06": 3.69, "dielectric-dependent hybrid": 3.5, "G₀W₀": 3.91}, {"member": "n = 1 in 16 formula units, Ti₁₅MgO₃₁", "note": "Its own record lists a doubt.", "r²SCAN+rVV10": 2.7, "PBEsol": 2.3, "LDA": 2.28, "HSE06": 3.84, "dielectric-dependent hybrid": 3.78}, {"member": "n = 1 in 12 formula units, Ti₁₁MgO₂₃", "note": "Its own record lists a doubt.", "r²SCAN+rVV10": 3.0, "PBEsol": 2.59, "LDA": 2.59, "HSE06": 4.16, "dielectric-dependent hybrid": 4.15}, {"member": "n = 1 in 8 formula units, Ti₇MgO₁₅", "note": "Its own record lists a doubt.", "r²SCAN+rVV10": 2.84, "PBEsol": 2.44, "LDA": 2.43, "HSE06": 3.99, "dielectric-dependent hybrid": 4.09}, {"member": "n = 2 in 8 formula units, Ti₆Mg₂O₁₄", "note": "Its own record lists a doubt.", "r²SCAN+rVV10": 3.75, "PBEsol": 3.31, "LDA": 3.31, "HSE06": 5.03, "dielectric-dependent hybrid": 5.31}], "agreement": {"margin": 0.02, "all methods": {"on_each_member's_sign": {"agree": 5, "disagree": 0}, "on_each_pair's_order": {"agree": 10, "disagree": 0}}, "PBEsol against r²SCAN+rVV10": {"on_each_member's_sign": {"agree": 5, "disagree": 0}, "on_each_pair's_order": {"agree": 10, "disagree": 0}, "mean_difference": -0.412, "mean_absolute_difference_as_percent_of_the_mean_size": 13.9, "mean_absolute_difference_in_changes_between_members_as_percent_of_their_mean_size": 3.3}, "LDA against r²SCAN+rVV10": {"on_each_member's_sign": {"agree": 5, "disagree": 0}, "on_each_pair's_order": {"agree": 10, "disagree": 0}, "mean_difference": -0.424, "mean_absolute_difference_as_percent_of_the_mean_size": 14.3, "mean_absolute_difference_in_changes_between_members_as_percent_of_their_mean_size": 3.3}, "HSE06 against r²SCAN+rVV10": {"on_each_member's_sign": {"agree": 5, "disagree": 0}, "on_each_pair's_order": {"agree": 10, "disagree": 0}, "mean_difference": 1.17, "mean_absolute_difference_as_percent_of_the_mean_size": 39.6, "mean_absolute_difference_in_changes_between_members_as_percent_of_their_mean_size": 11.1}, "dielectric-dependent hybrid against r²SCAN+rVV10": {"on_each_member's_sign": {"agree": 5, "disagree": 0}, "on_each_pair's_order": {"agree": 10, "disagree": 0}, "mean_difference": 1.2, "mean_absolute_difference_as_percent_of_the_mean_size": 40.4, "mean_absolute_difference_in_changes_between_members_as_percent_of_their_mean_size": 51.5}}}]}